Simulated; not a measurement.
{"formula": "Zr2Cr4Al3C3", "space_group": "C2/c", "property": "relaxed structure and formation energy", "method": {"name": "r²SCAN", "program": "dft", "known_error": "On magnetic metals in our tests, it missed measured formation enthalpies by 0.08 eV per atom and volumes by 2% on average. Its competing phases and elements may have used any of our builds. Put on one zero, their energies agreed within 0.13 meV per atom in nine of ten, but about one magnetic run in fifty ended in another state."}, "notes": ["A learned potential took the relaxation's first steps, and DFT finished it. No distortion of lower symmetry was looked for, except any that an order of spins or orbitals brings, so the crystal may be unstable against one.", "The hull is built from a list of measured and predicted phases of these elements, in the same method. Most of those were relaxed by a learned potential and then loosely by DFT, which in a few left the potential's cell as it was.", "In our tests the cohesive energies of 22 transition metals missed by 0.4 eV per atom on average, and a compound carries its elements' errors in proportion.", "The states at the Fermi level are averaged over about 0.1 eV.", "A label such as Cr1 counts that element's sites, in the structure's order.", "Our list of phases has no other structure of this formula, so none was compared.", "r²SCAN puts the magnetic metals Cr, Fe and Co too low in energy beside many of their compounds, so one that has been made can seem unstable, most of all where that element is among its competing phases. In our tests, the formation energies of CoSb, Co₂P, Zr₂Co, HfCo₂, FeGe, FeSi and Cr₃Si lay about 0.1 to 0.2 eV per atom above measured ones, but those of Pt's alloys with Cr or Fe (CrPt₃, FePt, FePt₃ and Fe₃Pt) lay about as far below.", "r²SCAN can give a metal moments that are too large, or that the real one lacks, and can choose the wrong order."], "values": {"formation_energy_eV_per_atom": -0.451, "energy_above_hull_meV_per_atom": 14, "cohesive_energy_eV_per_atom": 5.36, "band_gap_eV": 0.0, "states_at_fermi_level_per_eV_per_atom": 0.43, "unenhanced_sommerfeld_coefficient_mJ_per_K2_per_mol_of_atoms": 1.01, "density_g_per_cm3": 5.51, "volume_Å3_per_atom": 12.75, "magnetic_order": "antiferromagnetic", "kind_of_order_is_decided_in_this_method": true, "net_moment_μB_per_formula_unit": 0.0, "dimensions_of_bonding": 3, "is_polar": false, "nearest_neighbours_Å": {"Cr–C": 1.98, "Zr–C": 2.29, "Al–Al": 2.62}, "neighbours": {"Zr": "3 C (1 at 2.29 and 2 at 2.30 Å), 8 Cr at 2.98 to 3.09 Å, 6 Al at 3.08 to 3.23 Å and 2 Zr at 3.37 and 3.54 Å", "Cr1 and Cr2": "3 C at 1.98 to 1.99 Å, 5 Cr at 2.64 to 3.05 Å, 3 Al at 2.70 to 2.73 Å and 4 Zr at 2.98 to 3.09 Å", "Al1 and Al2": "4 Al at 2.62 Å, 4 Cr at 2.70 to 2.73 Å and 4 Zr at 3.08 to 3.23 Å", "C1 and C2": "4 Cr at 1.98 to 1.99 Å and 2 Zr at 2.29 to 2.30 Å [CCr₄Zr₂ octahedron, angles 83 to 100°]"}, "lowest_mixture_of_other_formulas": [{"formula": "Zr4Al3C6", "space_group": "P6_3/mmc", "share_of_atoms": 0.542, "formation_energy_eV_per_atom": -0.738, "structure_is_from": "the Materials Project"}, {"formula": "Cr4Al", "space_group": "I4/m", "share_of_atoms": 0.347, "formation_energy_eV_per_atom": -0.113, "structure_is_from": "Alexandria"}, {"formula": "CrAl", "space_group": "Pm-3m", "share_of_atoms": 0.111, "formation_energy_eV_per_atom": -0.232, "structure_is_by_analogy": true}], "energy_above_that_mixture_meV_per_atom": 14}, "structure": {"cell": {"a": 9.053, "b": 5.232, "c": 13.275, "beta": 103.29}, "sites": [["Zr", "8f", 0.0425, 0.081, 0.887], ["Cr", "8f", 0.1084, 0.4097, 0.0756], ["Cr", "8f", 0.2283, 0.4194, 0.4243], ["Al", "4e", 0, 0.4257, 0.25], ["Al", "8f", 0.2449, 0.1601, 0.2501], ["C", "4c", 0.25, 0.25, 0], ["C", "8f", 0.0863, 0.2588, 0.4998]], "relaxed_in": "r²SCAN", "before_relaxation": {"source": "a calculated one from the Open Quantum Materials Database", "space_group": "C2/c", "cell": {"a": 9.017, "b": 5.225, "c": 13.221, "beta": 103.36}, "sites": [["Zr", "8f", 0.0415, 0.0809, 0.8849], ["Cr", "8f", 0.1076, 0.4078, 0.074], ["Cr", "8f", 0.2296, 0.4207, 0.426], ["Al", "4e", 0, 0.4223, 0.25], ["Al", "8f", 0.2472, 0.1631, 0.25], ["C", "4c", 0.25, 0.25, 0], ["C", "8f", 0.0867, 0.2603, 0.4999]]}}, "notes_on_the_results": {"notes": ["Through its 3 C, Zr shares edges with 1 Zr and 2 Cr, and corners with 1 Zr (Zr–C–Zr 180°) and 8 Cr. Through its 3 C, each Cr shares edges with 1 Zr and 2 Cr, and corners with 4 Zr and 5 Cr (Cr–C–Cr 96 to 180°). That count leaves out Al.", "The formation energy is relative to ω-Zr (lower in r²SCAN than its usual form), antiferromagnetic bcc Cr, fcc Al and graphite."]}, "run_times": {"relaxation_and_ground_state": ["The learned potential PET-OMat, first guess at the structure, which DFT may not use (24 atoms): 10 s on 4 vCPUs (AMD EPYC).", "r²SCAN single point (24 atoms, 36 k-points, spin-polarised): 23 s on 4 vCPUs (AMD EPYC).", "r²SCAN single point, 62 runs: from 10 s (24 atoms, 120 k-points, light settings) to 2.0 min (24 atoms, 120 k-points, spin-polarised, light settings) on 16 vCPUs (AMD EPYC), summing to 51 min.", "r²SCAN relaxation, 5 runs (spin-polarised): from 36 s (24 atoms, 147 k-points, 6 steps) to 82 s (48 atoms, 72 k-points, 8 steps) on 16 vCPUs (AMD EPYC), summing to 4.7 min.", "r²SCAN single point (24 atoms, 120 k-points, spin-polarised, light settings): 9.9 min on 16 vCPUs (AMD EPYC).", "r²SCAN single point with band energies (24 atoms, 297 k-points, bands at 203 k-points, spin-polarised): 2.1 min on 16 vCPUs (AMD EPYC).", "Together these used 18 vCPU-hours."]}}